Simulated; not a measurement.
{"formula": "TiFe3", "space_group": "Cmcm", "property": "magnetic ground state among collinear orders", "method": {"name": "r²SCAN", "program": "dft", "known_error": "On metals of V to Ni other than oxides and halides in our tests, it told rightly whether a magnet has a net moment or is an antiferromagnet in 82 of 96, made strong magnets' net moments 14% too large on average, and gave moments to 13 of 22 that have no magnetic order. Its competing phases and elements may have used any of our builds. Put on one zero, their energies agreed within 0.13 meV per atom in nine of ten, but about one magnetic run in fifty ended in another state."}, "notes": ["The moments are spins alone, and a site's is that within a sphere whose radius is about 0.4 of its atom's shortest bond.", "A label such as Fe1 counts that element's sites, in the structure's order.", "Moments that are too large can reverse the polarisation's sign, as they do in iron.", "r²SCAN puts the magnetic metals Cr, Fe and Co too low in energy beside many of their compounds, so one that has been made can seem unstable, most of all where that element is among its competing phases.", "In our tests r²SCAN made most magnetic metals' net moments too large, a few by over half. A weak moment can be several times too large, and even a large one may not be real."], "caution": "Some of these results are doubtful; see the notes after them.", "values": {"magnetic_order": "ferrimagnetic", "kind_of_order_is_decided_in_this_method": true, "net_moment_μB_per_formula_unit": 5.5, "magnetisation_T": 1.28, "site_moments_μB": {"Ti": -0.98, "Fe1": 2.73, "Fe2": 2.32}, "spin_polarisation_at_fermi_level_percent": -44, "list_of_orders": [{"order": "the ground state's order (spins opposed in none of the Fe1–Fe2 pairs at 2.48 Å, all of the Fe2–Ti pairs at 2.49 Å, none of the Fe1–Fe2 pairs at 2.52 Å and all of the Fe2–Ti pairs at 2.56 Å)", "energy_meV_per_magnetic_atom": 0}, {"order": "spins opposed in none of the Fe1–Fe2 pairs at 2.48 Å, all of the Fe2–Ti pairs at 2.49 Å, none of the Fe1–Fe2 pairs at 2.52 Å and half of the Fe2–Ti pairs at 2.56 Å (0.3 μB on Ti)", "energy_meV_per_magnetic_atom": 153}, {"order": "spins opposed in all of the Fe1–Fe2 pairs at 2.48 Å, all of the Fe2–Ti pairs at 2.49 Å, none of the Fe1–Fe2 pairs at 2.52 Å and 2/3 of the Fe2–Ti pairs at 2.56 Å (0.3 μB on Ti)", "energy_meV_per_magnetic_atom": 190}]}, "structure": {"cell": {"a": 5.72, "b": 8.315, "c": 4.204}, "sites": [["Ti", "4c", 0, 0.1316, 0.25], ["Fe", "4c", 0, 0.6261, 0.25], ["Fe", "8g", 0.2445, 0.3795, 0.25]], "relaxed_in": "r²SCAN", "starting_structure": "a calculated one from the Alexandria database"}, "ground_state": {"method": "r²SCAN", "program": "dft", "energy_above_hull_meV_per_atom": 52}, "notes_on_the_results": {"notes": ["By their coarse meshes of k-points, the list's energies can be several meV off.", "The polarisation is averaged over about 0.1 eV, and is negative since it favours the minority spin.", "Another structure of this formula, one from OQMD in space group Fm-3m, lies 5 meV per atom below the crystal.", "This is the lowest state found from 70 collinear starts. The list's distances and energies, per Fe, are from rougher runs with fewer k-points, on the structure relaxed from parallel spins. Some spins of a parallel start turned over by themselves, so there is no relaxed parallel state to compare with. The list leaves out further states, from +207 up."]}}